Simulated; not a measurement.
{"formula": "MgPtAu4", "space_group": "C2/c", "property": "optical response and colour of a metal", "method": {"name": "r²SCAN", "program": "dft", "known_error": "In our tests on 21 metals, its reflectance near 633 nm missed the measured one by 4 percentage points in the median, but by 19 to 28 in copper, TiN and AuAl₂, and in an earlier test by 38 in VN."}, "notes": ["The spectrum is that of independent particles, without local fields or spin–orbit coupling. The free electrons' damping isn't calculated, but taken as 0.1 eV. The transitions between bands are smeared by 0.1 eV, and their lifetimes, which would smooth peaks and dips, are left out.", "A reflectance is a flat surface's at normal incidence, and the colour is that of its mirror reflection in daylight. They and ε are means over polarisations. The film is free-standing and has that mean ε, and the sunlight is AM1.5G. The sphere is far smaller than the wavelength, and a value for a range is a mean over photon energy.", "r²SCAN puts the filled d bands of Au too high, so any transitions from them begin too low, in a true metal by some tenths of an eV.", "The lowest plasmon is taken as the first energy at which ε₁ rises through zero with an ε₂ under 2, or under 5 if that zero is sharp."], "values": {"unscreened_plasma_energy_of_free_electrons_eV": 6.23, "least_unscreened_plasma_energy_over_polarisations_eV": 5.88, "polarisation_of_plasmon_and_onset": "none, as they are those of the mean ε", "lowest_plasmon_eV": null, "interband_onset_eV": null, "reflectance_percent": {"450 nm": 49, "550 nm": 55, "633 nm": 61, "650 nm": 62}, "permittivity_at_633_nm": {"ε1": -7.5, "ε2": 13}, "interband_ε2": {"0.5 eV": 89, "0.75 eV": 41, "1 eV": 21, "1.25 eV": 15, "1.5 eV": 13, "2 eV": 12, "3 eV": 9.7, "5 eV": 5.6}, "plasmonic_quality_−ε1/ε2_at_633_nm": 0.59, "colour_CIELAB": {"L*": 79, "a*": 2, "b*": 6, "C*": 7}, "sunlight_absorbed_by_an_opaque_piece_percent": 32, "daylight_through_a_10_nm_film_percent": 34, "width_of_hyperbolic_range_eV": 0.0, "absorption_of_a_small_sphere_in_water_um2_per_um3": {"400 to 700 nm": 23, "700 to 1350 nm": 4.9}, "mean_interband_ε2_from_800_to_2500_nm": 30}, "structure": {"cell": {"a": 8.642, "b": 5.019, "c": 9.796, "beta": 106.96}, "sites": [["Mg", "4c", 0.25, 0.25, 0], ["Pt", "4e", 0, 0.5829, 0.25], ["Au", "8f", 0.0824, 0.2535, 0.5004], ["Au", "8f", 0.1665, 0.0782, 0.25]], "relaxed_in": "r²SCAN", "starting_structure": "a calculated one from the Alexandria database"}, "ground_state": {"method": "r²SCAN", "program": "dft", "energy_above_hull_meV_per_atom": 77, "magnetic_order": "none"}, "notes_on_the_results": {"notes": ["The free electrons' plasma energy is 6.23 eV (6.5 at 5° from a, 6.3 along b and 5.9 nearly perpendicular to the ab plane). The mean ε₁ first rises through zero at 6.06 eV, but with an ε₂ of 4.8 that is too damped to count as a plasmon. With such a loss a zero counts only if its width is under a fifth of its energy, and this one's width is more than that energy. The mean ε has no plasmon up to 24 eV.", "The mean ε₂ of the transitions between bands is already over 1 at 0.3 eV, the lowest energy that is looked at, so no onset is given.", "At 633 nm, depending on the polarisation, the reflectance runs from 60 to 64%, a contrast of 4 points.", "The absorption of a small sphere of it in water has no strong, clear peak between 0.5 and 5 eV, but rises to 76 μm² per μm³ by 5 eV. The sphere's plasmon needs ε₁ near −3.5 and a small ε₂.", "From 5.75 eV to 7.72 eV, ε₁ is negative for one polarisation and positive for another. But to count as hyperbolic it has to be larger in size than ε₂ in both, and no such range is 0.05 eV wide. Within that stretch it comes nearest at 7.24 eV, where ε is −0.18 + 4.0i along b and 0.19 + 3.8i perpendicular to the ab plane."]}, "run_times": {"this_property": ["r²SCAN single point with independent-particle optics (12 atoms, 288 k-points, 178 bands, k·p interpolation between the k-points): 2.1 min on 16 vCPUs (Intel Xeon)."]}}